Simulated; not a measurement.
{"formula": "ScZr2Mn9", "space_group": "C2", "property": "orbital make-up of the electronic states", "method": {"name": "r²SCAN, with Löwdin's projections of the states", "program": "our DFT code", "known_error": "In our tests on 61 crystals, our DFT code and VASP agreed within 0.05 eV on a centre and 1 point on a share nine times in ten, but another choice of orbitals often changes a share by 10 to 60% of itself, and typically moves a centre by 0.1 eV, or by 0.3 for an early metal's d and 0.7 for a metal's p."}, "notes": ["Our DFT code projects the states on free atoms' orbitals, made orthogonal by Löwdin's method, and our own script averages over energy, so counts and shares are approximate.", "A shell's centre is the mean energy of the middle 80% of its filled states, over all its element's atoms, and its marks are the means around their 10% and 90% points. Its count includes its share of the bonds, so a formally empty shell has one too.", "Energies are from the Fermi level, and states are counted down to −12 eV, or −17 for Sc 3d and Zr 4d. A shell may have gaps between its marks, so its centre is a mean and needn't be a level. Weight in a distant band can pull a mark far out, and the centre too.", "Densities of states are of both spins, and are converged to about 5%, except beside narrow peaks and in dips. Those at the Fermi level are averaged over about 0.1 eV, so beside a steep edge they take in its tail.", "The rest of the states lies in shells that aren't named, such as most elements' outer s, or in no orbital, as between the atoms. Most metals' empty p shells aren't projected on, so their neighbours' counts and shares take in part of that weight.", "The d shell of Sc is wide enough to take in part of the neighbours' states, so its weight in the filled states and at the Fermi level can be too high.", "The remaining notes are on the crystal's structure and ground state.", "A non-collinear magnetic order, of which none was calculated, may be lower.", "r²SCAN can give a metal moments that are too large, or that the real one lacks, and can choose the wrong order.", "r²SCAN's large moments on Mn made several metals' volumes over 5% too large in our tests."], "structure": {"cell": {"a": 9.057, "b": 5.209, "c": 8.896, "beta": 109.4}, "sites": [["Sc", "2a", 0, 0, 0], ["Zr", "4c", 0.1446, 0.9801, 0.4273], ["Mn", "2b", 0, 0.4934, 0.5], ["Mn", "4c", 0.0819, 0.4681, 0.2475], ["Mn", "4c", 0.1624, 0.2183, 0.7463], ["Mn", "4c", 0.1675, 0.5159, 0.9983], ["Mn", "4c", 0.1684, 0.7325, 0.7432]], "relaxed_in": "r²SCAN", "starting_structure": "a calculated one from the Alexandria database"}, "values": {"filled_shells": {"Sc 3d": {"electrons_per_atom": 1.9, "centre_eV": -1.66, "lower_mark_eV": -4.2, "upper_mark_eV": -0.3}, "Zr 4d": {"electrons_per_atom": 3.3, "centre_eV": -1.74, "lower_mark_eV": -4.1, "upper_mark_eV": -0.3}, "Mn 3d": {"electrons_per_atom": 5.6, "centre_eV": -3.13, "lower_mark_eV": -4.2, "upper_mark_eV": -1.0}}, "states_at_the_fermi_level_per_eV_per_atom": 0.64, "mean_states_per_eV_per_atom_in_ranges_from_the_fermi_level": {"−1.5 to 0 eV": 0.87, "−0.3 to 0 eV": 0.69, "0 to 0.3 eV": 0.82, "0 to 1.5 eV": 1.23}, "shares_at_the_fermi_level_percent": {"Mn 3d": 51, "Zr 4d": 25, "Sc 3d": 6, "the rest": 19}, "states_at_the_fermi_level_per_eV_per_atom_of_its_element": {"Sc 3d": 0.45, "Zr 4d": 0.95, "Mn 3d": 0.44}}, "ground_state": {"method": "r²SCAN", "program": "our DFT code", "energy_above_hull_meV_per_atom": 54, "magnetic_order": "antiferromagnetic"}, "notes_on_the_results": {"notes": ["Within 1.5 eV of the Fermi level the density of states, per eV and atom and averaged over about 0.1 eV, is highest (1.56) at +1.10 eV. Within 1.5 eV of the Fermi level it is lowest (0.54) at the lower end of that range.", "The remaining notes are on the crystal's structure and ground state.", "The crystal's relaxation began in space group R-3m with 12 atoms in the primitive cell, and didn't keep that symmetry."]}, "run_times": {"this_property": ["Our DFT code, r²SCAN single point with density of states (24 atoms, 140 k-points, 832-point k-mesh for the density of states, spin-polarised): 8.1 min on 16 vCPUs (AMD EPYC)."]}}